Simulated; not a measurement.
{"formula": "Ba4Zr3O10", "space_group": "I4/mmm", "property": "point defect", "of": {"defect": "N on O's site", "site": ["O", "4c", 0, 0.5, 0]}, "method": {"name": "HSE06 supercell at one k-point, with the atoms held where r²SCAN left them after a search in PBEsol, and corrected for its size", "program": "VASP 6.6.1, with our DFT code for the band gap and the permittivities, and pydefect 0.10.1 for the correction", "known_error": "Only two deep acceptors' levels were checked, which were 0.06 and 0.13 eV deeper than measured."}, "notes": ["The remaining notes are on the crystal's structure and ground state.", "The gap in r²SCAN is typically 20 to 30% too narrow, by our tests."], "caution": "Some of these results are doubtful; see the notes after them.", "values": {"host_band_gap_eV": 4.69, "stable_charges": [3, 2, 0, -1], "further_charges_may_be_stable": true, "transition_levels": [{"charges": "+3/+2", "above_valence_band_eV": 1.27, "below_conduction_band_eV": 3.42}, {"charges": "+2/0", "above_valence_band_eV": 1.66, "below_conduction_band_eV": 3.03}, {"charges": "0/-1", "above_valence_band_eV": 1.92, "below_conduction_band_eV": 2.77}]}, "structure": {"cell": {"a": 4.204, "c": 30.258}, "sites": [["Ba", "4e", 0, 0, 0.2963], ["Ba", "4e", 0, 0, 0.4311], ["Zr", "2a", 0, 0, 0], ["Zr", "4e", 0, 0, 0.1399], ["O", "4c", 0, 0.5, 0], ["O", "4e", 0, 0, 0.0695], ["O", "4e", 0, 0, 0.2089], ["O", "8g", 0, 0.5, 0.139]], "relaxed_in": "r²SCAN", "starting_structure": "a calculated one from the Alexandria database"}, "ground_state": {"method": "r²SCAN", "program": "our DFT code", "energy_above_hull_meV_per_atom": 0, "magnetic_order": "none"}, "notes_on_the_results": {"notes": ["Charges from +3 to −1 were calculated, in a supercell of 85 atoms whose images lie 9.4 Å apart. There, at one mean-value k-point, away from Γ, VASP relaxed 24 defect structures with PBEsol, and then, with r²SCAN, the best at each charge that the defect held. A relaxation stops, often at its first step in the second functional, once it is predicted to gain under 4 meV more in the first or 8 meV in the second, and that gain is counted. One that runs out of steps may have up to 50 meV left. The size correction (after Kumagai and Oba) uses a static permittivity of 28 to 47 by axis. Of three sites it is on the one that is lowest at a charge of −1, by 0.04 and 0.14 eV in PBEsol. Its other charges were started only there, and on another site its levels may differ. Of the four sites that O has, only three were calculated.", "VASP then ran HSE06 on five of the defect's structures and on the perfect cell, with the atoms held. Those are the states that were stable in r²SCAN or might become so, and the hybrid hasn't tested any other charge. The valence-band top is the perfect cell's highest level, moved by r²SCAN's step from its k-point to the true top, and the gap of 4.7 eV is HSE06's by our DFT code.", "As the Fermi level rises through the gap, the defect's charge goes from +3 to +2, then 0, then −1. (+3/+2) lies 1.27 eV above the valence-band top and 3.42 eV below the conduction-band bottom. (+2/0) lies 1.66 eV above the valence-band top and 3.03 eV below the conduction-band bottom. It takes more than one electron at once (negative U), and there the charge +1 lies 0.17 eV higher. (0/−1) lies 1.92 eV above the valence-band top and 2.77 eV below the conduction-band bottom.", "Counting from the valence-band top, the study from r²SCAN's energies, in the same gap, has (+3/+2) at 1.33 eV; (+2/0) at 1.53 eV; (0/−1) at 1.97 eV.", "At a charge of −1, it has 2 Zr at 2.05 Å and 4 Ba at 2.93 Å, where O had 2 Zr at 2.10 Å and 4 Ba at 2.96 Å. At a charge of 0, with one unpaired electron and 72% of the atoms' spin on one N, it has 2 Zr at 2.16 Å and 4 Ba at 2.98 Å, where O had 2 Zr at 2.10 Å and 4 Ba at 2.96 Å. At a charge of +2, with one unpaired electron and 86% of the atoms' spin on one N and one O, it has 1 O at 1.37 Å, 1 Zr at 2.25 Å and 4 Ba at 3.03 to 3.11 Å, where O had 2 Zr at 2.10 Å and 4 Ba at 2.96 Å (of which 1 Zr is now 2.32 Å away), and one O atom has moved 1.6 Å towards the defect's site. At a charge of +3, with two unpaired electrons and 89% of the atoms' spin on one N and one O, it has 1 O at 1.27 Å and 4 Ba at 3.10 to 3.15 Å, where O had 2 Zr at 2.10 Å and 4 Ba at 2.96 Å (of which 2 Zr are now 2.40 Å away), and one O atom has moved 1.7 Å towards the defect's site.", "At a charge of +3, HSE06 leaves a force of 1.1 eV/Å, net of any in the perfect cell, on an atom, so that state might gain up to some tenths of an eV by relaxing.", "No charge more positive than +3 was calculated, though it may reach one, so a level may be missing. Each charge's spin was chosen at a k-point that splits degenerate levels, and in PBEsol unless another came close there, so a higher one may be the true one. Only the nearest neighbours are listed, so longer bonds may be left out.", "HSE06 often makes so wide a gap too narrow, by a few tenths of an eV or, in the widest, by over 2 eV, so levels may lie further from one edge or both than is given, and one just inside the true gap may be missed."]}, "run_times": {"this_property": ["Our DFT code, r²SCAN single point (17 atoms, 49 k-points): 16 s on 4 vCPUs (Intel Xeon Platinum 8124M).", "Our DFT code, HSE06 single point with band energies (17 atoms, 25 k-points, bands at 3 k-points): 31 s on 16 vCPUs (AMD EPYC).", "Our DFT code, r²SCAN single point with band energies (17 atoms, 81 k-points, bands at 4 k-points): 5 s on 16 vCPUs (AMD EPYC).", "Our DFT code, r²SCAN DFPT Γ-point phonons, permittivity and Born charges with their ground state (17 atoms, 49 k-points, further k-points of its own for the field's response): 30 s on 16 vCPUs (AMD EPYC).", "pydefect, finite-size charge corrections, 30 runs: 2 to 4 s each on 4 vCPUs (AMD EPYC), summing to 78 s.", "Its runs, timed or not, include those on the perfect crystal, and the semilocal search for the defect's structures."]}}